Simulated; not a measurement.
{"formula": "SrAl2H2", "space_group": "P-3m1", "property": "surface energy and work function", "of": {"face": "(0 1 -1 1)", "termination": "H, with Al at 0.32 Å beneath it as cut"}, "method": {"name": "r²SCAN on a slab", "program": "dft", "known_error": "In our r²SCAN tests, work functions were 0.2 eV too low on average and up to 0.7 (37 faces of 16 crystals), and five elements' mean surface energies within 21% of measurement; compounds' are untested."}, "notes": ["The surface stress is rough: in our test on one face of a metal, it went from 0.8 to 1.9 N/m with the mesh and the thickness.", "The cut breaks 7.2 Sr–Al (3.41 Å), 7.2 Sr–H (2.66 Å) and 3.6 Al–Al (2.64 Å) bonds per nm², for the two new faces together.", "The slab is bare and stoichiometric. A learned potential (PET-OMat) chose its cut and starting positions, from which r²SCAN relaxed it. A reconstruction may have been missed, and no other thickness was tried."], "values": {"surface_energy_J_per_m2": 0.86, "work_function_eV": 3.67, "tensile_surface_stress_averaged_over_directions_N_per_m": 0.4, "outer_atoms_move_out_from_slab_middle_A": {"H": 0.02}}, "structure": {"cell": {"a": 4.52, "c": 4.77}, "sites": [["Sr", "1a", 0, 0, 0], ["Al", "2d", "1/3", "2/3", 0.4592], ["H", "2d", "1/3", "2/3", 0.1031]], "relaxed_in": "r²SCAN", "starting_structure": "a measured one, of the deuterated compound, from the Crystallography Open Database", "slab": {"atoms": 25, "thickness_A": 15.1, "surface_cell": {"a": 4.52, "b": 6.57, "gamma": 110.1}}}, "ground_state": {"method": "r²SCAN", "program": "dft", "energy_above_hull_meV_per_atom": 29, "magnetic_order": "none"}, "run_times": {"this_property": ["The learned potential PET-OMat, first guess at the structure, which DFT may not use (5 atoms): 9 s on 4 vCPUs (AMD EPYC).", "The learned potential PET-OMat, screening and relaxations of candidate slabs, 3 runs (at most 112 atoms): from 36 s (1 face) to 3.0 min (14 faces) on 16 vCPUs (AMD EPYC), summing to 4.5 min.", "r²SCAN relaxation in a fixed cell, 4 runs (cell with vacuum): from 18 s (30 atoms, 40 k-points, 5 steps) to 26 s (25 atoms, 64 k-points, 6 steps) on 16 vCPUs (AMD EPYC), summing to 82 s.", "r²SCAN single point, 5 runs: from 13 s (10 atoms, 1,176 k-points) to 27 s (25 atoms, 144 k-points, cell with vacuum) on 16 vCPUs (AMD EPYC), summing to 1.8 min.", "r²SCAN single point, 2 runs (5 atoms, 3,168 k-points): 48 s each on 4 vCPUs (Intel Xeon).", "Together these used 2.2 vCPU-hours.", "These runs were for 4 cuts of its faces together."]}}